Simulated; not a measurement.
{"series": "CHC(O)O* → CHCO* + O*, on the clean faces of conductors", "what_changes": "the face", "about": "These values are gathered from the members' own records, and the series may have further members that aren't given here. A pair of members is compared in the methods that have both. The methods disagree on it if two put it in opposite orders, each by more than any stated margin, and it's otherwise too close to tell if one is within that margin. Signs are counted likewise. A percentage is null where the mean size is within the margin. Agreement between methods doesn't show that they're right.", "quantities": [{"quantity": "the reaction's energy, in eV", "methods_and_checks": ["Plane-wave PAW DFT. rev-vdW-DF2 made the structures and vibrations, from starts that learned potentials proposed, and r²SCAN+rVV10, optB88-vdW and RPBE are single points on those structures. optB88-vdW is close kin to rev-vdW-DF2, so their agreement shows little, and RPBE has no dispersion, so it binds large fragments too weakly. A star marks what is adsorbed. Each fragment is alone in its cell on a clean face, where a film that grows is crowded and rough. Energies are electronic, with no zero-point energy unless they say so. Against 9 binding energies of H, O and small molecules on Ru, Rh and Ir, derived from measurements, the mean absolute error was 0.33 eV (29% of the mean size) in rev-vdW-DF2, 0.49 (43%) in r²SCAN+rVV10, 0.33 (29%) in optB88-vdW and 0.29 (25%) in RPBE. In rev-vdW-DF2, all of them were too strong. RPBE's error is mostly that of NH₃ and two alkanes, which it binds too weakly or not at all. In rev-vdW-DF2, 7 differences between them of over 0.2 eV (0.61 on average) were 25% off, and 100% had the right sign. So rev-vdW-DF2 missed our pass mark (0.2 eV and 25%, with differences under 50% off and 85% right in sign). Trends between faces are barely tested. No measured case had a halogen, a precursor or a large ligand, or was on Mo or a compound."], "members": [{"member": "Cu(111)", "rev-vdW-DF2": 0.02, "r²SCAN+rVV10": -0.01, "optB88-vdW": -0.04, "RPBE": -0.04}, {"member": "Ir(100)", "rev-vdW-DF2": 0.08, "r²SCAN+rVV10": 0.13, "optB88-vdW": 0.1, "RPBE": 0.11}], "agreement": {"margin": 0.05, "all methods but RPBE": {"on_each_member's_sign": {"agree": 1, "disagree": 0, "too_close_to_tell": 1}, "on_each_pair's_order": {"agree": 1, "disagree": 0}}, "all methods": {"on_each_member's_sign": {"agree": 1, "disagree": 0, "too_close_to_tell": 1}, "on_each_pair's_order": {"agree": 1, "disagree": 0}}, "r²SCAN+rVV10 against rev-vdW-DF2": {"on_each_member's_sign": {"agree": 1, "disagree": 0, "too_close_to_tell": 1}, "on_each_pair's_order": {"agree": 1, "disagree": 0}, "mean_difference": 0.01, "mean_absolute_difference_as_percent_of_the_mean_size": null, "mean_absolute_difference_in_changes_between_members_as_percent_of_their_mean_size": 133.3}, "optB88-vdW against rev-vdW-DF2": {"on_each_member's_sign": {"agree": 1, "disagree": 0, "too_close_to_tell": 1}, "on_each_pair's_order": {"agree": 1, "disagree": 0}, "mean_difference": -0.02, "mean_absolute_difference_as_percent_of_the_mean_size": null, "mean_absolute_difference_in_changes_between_members_as_percent_of_their_mean_size": 133.3}, "RPBE against rev-vdW-DF2": {"on_each_member's_sign": {"agree": 1, "disagree": 0, "too_close_to_tell": 1}, "on_each_pair's_order": {"agree": 1, "disagree": 0}, "mean_difference": -0.015, "mean_absolute_difference_as_percent_of_the_mean_size": null, "mean_absolute_difference_in_changes_between_members_as_percent_of_their_mean_size": 150.0}}}, {"quantity": "the barrier, as the rise from the reactants to the highest of them, the top and the products, in eV", "methods_and_checks": ["Plane-wave PAW DFT. rev-vdW-DF2 made the structures and vibrations, from starts that learned potentials proposed, and r²SCAN+rVV10, optB88-vdW and RPBE are single points on those structures. optB88-vdW is close kin to rev-vdW-DF2, so their agreement shows little, and RPBE has no dispersion, so it binds large fragments too weakly. A star marks what is adsorbed. Each fragment is alone in its cell on a clean face, where a film that grows is crowded and rough. Energies are electronic, with no zero-point energy unless they say so. Against 15 barriers of small molecules on Ru, Rh, Ir and NiAl, derived from measurements (three are those of functionals that match molecular beams, one of them RPBE), the mean absolute error was 0.41 eV (46% of the mean size) in rev-vdW-DF2, 0.50 (55%) in r²SCAN+rVV10, 0.35 (39%) in optB88-vdW and 0.16 (18%) in RPBE. On average rev-vdW-DF2 put the 7 from the gas 0.56 eV (77%) too low, the 5 splittings on the surface 0.29 eV (31%) too low and the 3 recombinations 0.28 eV (22%) too high. In rev-vdW-DF2, 29 differences between them of over 0.2 eV (0.87 on average) were 58% off, and 86% had the right sign. So rev-vdW-DF2 missed our pass mark (0.2 eV and 25%, with differences under 50% off and 85% right in sign). RPBE met it. Trends between faces are barely tested. No measured case had a halogen, a precursor or a large ligand, or was on Mo or a silicide."], "members": [{"member": "Cu(111)", "rev-vdW-DF2": 0.39, "r²SCAN+rVV10": 0.39, "optB88-vdW": 0.36, "RPBE": 0.43}, {"member": "Ir(100)", "note": "In DFT a rough band between a minimum of the reactants and one of the products showed no saddle above both, so the top is the highest minimum on it.", "rev-vdW-DF2": 0.57, "r²SCAN+rVV10": 0.62, "optB88-vdW": 0.53, "RPBE": 0.56}], "agreement": {"margin": 0.05, "all methods but RPBE": {"on_each_member's_sign": {"agree": 2, "disagree": 0}, "on_each_pair's_order": {"agree": 1, "disagree": 0}}, "all methods": {"on_each_member's_sign": {"agree": 2, "disagree": 0}, "on_each_pair's_order": {"agree": 1, "disagree": 0}}, "r²SCAN+rVV10 against rev-vdW-DF2": {"on_each_member's_sign": {"agree": 2, "disagree": 0}, "on_each_pair's_order": {"agree": 1, "disagree": 0}, "mean_difference": 0.025, "mean_absolute_difference_as_percent_of_the_mean_size": 5.2, "mean_absolute_difference_in_changes_between_members_as_percent_of_their_mean_size": 27.8}, "optB88-vdW against rev-vdW-DF2": {"on_each_member's_sign": {"agree": 2, "disagree": 0}, "on_each_pair's_order": {"agree": 1, "disagree": 0}, "mean_difference": -0.035, "mean_absolute_difference_as_percent_of_the_mean_size": 7.3, "mean_absolute_difference_in_changes_between_members_as_percent_of_their_mean_size": 5.6}, "RPBE against rev-vdW-DF2": {"on_each_member's_sign": {"agree": 2, "disagree": 0}, "on_each_pair's_order": {"agree": 1, "disagree": 0}, "mean_difference": 0.015, "mean_absolute_difference_as_percent_of_the_mean_size": 5.2, "mean_absolute_difference_in_changes_between_members_as_percent_of_their_mean_size": 27.8}}}]}